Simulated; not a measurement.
{"formula": "CrSbSe3", "space_group": "Pnma", "property": "lattice thermal conductivity", "of": {"temperature_K": 300}, "method": {"name": "the phonons' Boltzmann equation with three-phonon, four-phonon and isotope scattering but none by spins, and wave-like tunnelling between branches, on forces from r²SCAN+rVV10", "program": "The DFT code, phono3py 4.13 and FourPhonon 1.3, with our own scripts for the force constants", "known_error": "In our test of r²SCAN+rVV10 near 300 K on 14 crystals of layers or chains, and none of molecules, it was typically a factor of 1.4 from the measured value, and mostly too high. None of those was a metal or a magnet, or held hydrogen."}, "notes": ["The crystal is taken as perfectly ordered, and any mixing of its elements on one kind of site, as in a solid solution, would usually lower the conductivity, and greatly if their masses differ widely.", "The conductivity is a mean over directions, for the perfect lattice as it is at 0 K, whether or not that survives to this temperature.", "The force constants were fitted to the forces in 70 randomly displaced supercells, with Born charges found by perturbation theory with PBEsol+U, on the crystal as relaxed in that, with a U of 2.8 eV on Cr.", "Across weak bonds the value is the least sure: in three layered crystals, other random supercells moved it by 11 to 24%, and the ratio of the best direction to the worst by up to 37%.", "The forces are those of the ferromagnetic state that was calculated, at 0 K. Heat that the spins carry is left out, and so is their scattering of phonons. That scattering would lower the lattice's part, above all where the spins are disordered. In our test at 300 K, MnF₂, MnO and MnTe, and NiO and Fe₂O₃ with a U, came out at 0.7 to 1.4 times their measured conductivities, but Cr₂O₃ at 3.4 times.", "The strongest bonds set the cubic forces' share, which says little of a loosely held atom.", "The carriers' medians are weighted by the heat that each mode carries, and that of the free path needn't be the product of the other two. These medians follow whichever modes still carry the heat, so more scattering can raise them.", "The carriers' speed along a direction is only its part that way, and the figures that name no direction are of the mean.", "Branches are counted from the lowest at each wavevector.", "The phonons' mesh has 375 wavevectors, and a listed mode's share of the heat is that of all its equivalent wavevectors together. The modes nearest Γ also stand for the longer waves that the mesh misses, so their shares, and those of the lowest frequencies, depend on the mesh.", "Tunnelling between branches is in the conductivity, and is left out of the shares of the heat and of the medians.", "The grains' walls are taken to scatter every phonon. The values by axis within one grain have the bulk crystal's tunnelling.", "An element's sites are numbered in the order in which the structure lists them.", "The heat capacity and the diffusivity too are the vibrations' alone.", "Wavevectors q are in the reciprocal axes of the conventional cell.", "The values leave out spin–orbit coupling.", "The remaining notes are on the crystal's structure and ground state.", "Without a U, the gap in r²SCAN+rVV10 of a compound with moments on an open d shell can be several times too narrow.", "r²SCAN+rVV10 can choose the wrong magnetic order, or give one to a crystal that really has none."], "structure": {"cell": {"a": 9.248, "b": 3.802, "c": 13.365}, "sites": [["Cr", "4c", 0.1568, 0.25, 0.0442], ["Sb", "4c", 0.0295, 0.25, 0.6583], ["Se", "4c", 0.1729, 0.25, 0.4837], ["Se", "4c", 0.286, 0.25, 0.2128], ["Se", "4c", 0.4991, 0.25, 0.6076]], "relaxed_in": "r²SCAN+rVV10", "starting_structure": "a calculated one from the Materials Project"}, "values": {"conductivity_W_per_m_K": 2.3, "conductivity_by_axis_W_per_m_K": {"a": 1.4, "b": 4.6, "c": 0.96}, "isotopically_pure_conductivity_W_per_m_K": 2.4, "conductivity_in_100_nm_grains_W_per_m_K": 1.7, "conductivity_by_axis_within_one_100_nm_grain_W_per_m_K": {"a": 0.91, "b": 3.5, "c": 0.63}, "frequency_below_which_heat_is_carried_in_100_nm_grains_cm-1": {"50%": 63, "90%": 133}, "percent_of_heat_by_the_lowest_three_branches_in_100_nm_grains": 29, "lattice_thermal_diffusivity_mm2_per_s": 1.4, "isochoric_heat_capacity_MJ_per_m3_K": 1.67, "heat_carriers": {"median_free_path_nm": 17, "median_speed_km_per_s": 1.7, "median_lifetime_ps": 11, "percent_of_heat_capacity_that_carries_half_the_heat": 1.7}, "heat_carriers_along_the_best_direction": {"median_speed_km_per_s": 1.4, "median_lifetime_ps": 9.3, "percent_of_heat_capacity_that_carries_half_the_heat": 2.4}, "heat_carriers_along_the_worst_direction": {"median_speed_km_per_s": 1.3, "median_lifetime_ps": 24, "percent_of_heat_capacity_that_carries_half_the_heat": 0.21}, "frequency_below_which_heat_is_carried_cm-1": {"50%": 46, "90%": 120}, "percent_of_heat_by_frequency_cm-1": {"0 to 20": 18, "20 to 40": 30, "40 to 60": 12, "60 to 80": 16, "80 to 100": 9, "100 to 120": 6, "120 to 140": 4, "140 to 160": 2, "over 160": 4}, "percent_of_heat_by_branch": {"1": 14, "2": 13, "3": 16, "4": 4, "5": 5, "6": 4, "7 to 60": 43}, "modes_that_carry_the_most_heat": [{"branch": 3, "at": "q = (0, 1/15, 0)", "equivalent_wavevectors": 2, "frequency_cm-1": 25, "speed_km_per_s": 4.1, "lifetime_ps": 77, "percent_of_heat": 5.0}, {"branch": 3, "at": "q = (0, 1/15, 1/5)", "equivalent_wavevectors": 4, "frequency_cm-1": 28, "speed_km_per_s": 3.8, "lifetime_ps": 36, "percent_of_heat": 3.2}, {"branch": 3, "at": "q = (1/5, 1/15, 0)", "equivalent_wavevectors": 4, "frequency_cm-1": 36, "speed_km_per_s": 3.7, "lifetime_ps": 22, "percent_of_heat": 2.2}, {"branch": 3, "at": "q = (1/5, 0, 0)", "equivalent_wavevectors": 2, "frequency_cm-1": 22, "speed_km_per_s": 2.9, "lifetime_ps": 50, "percent_of_heat": 2.0}, {"branch": 1, "at": "q = (1/5, 1/15, 1/5)", "equivalent_wavevectors": 8, "frequency_cm-1": 18, "speed_km_per_s": 1.8, "lifetime_ps": 49, "percent_of_heat": 2.0}, {"branch": 2, "at": "q = (0, 0, 1/5)", "equivalent_wavevectors": 2, "frequency_cm-1": 10, "speed_km_per_s": 2.0, "lifetime_ps": 130, "percent_of_heat": 1.5}, {"branch": 1, "at": "q = (1/5, 1/15, 0)", "equivalent_wavevectors": 4, "frequency_cm-1": 18, "speed_km_per_s": 1.9, "lifetime_ps": 57, "percent_of_heat": 1.4}, {"branch": 2, "at": "q = (1/5, 1/15, 0)", "equivalent_wavevectors": 4, "frequency_cm-1": 18, "speed_km_per_s": 1.9, "lifetime_ps": 57, "percent_of_heat": 1.4}], "heat_capacity_weighted_anharmonic_linewidth_percent_of_frequency": 1.5, "cubic_forces_at_classical_thermal_displacements_percent_of_harmonic": 18, "four_phonon_percent_of_heat_carrying_phonons_scattering": 12, "tunnelling_percent_of_conductivity": 4}, "ground_state": {"method": "r²SCAN+rVV10", "program": "dft", "energy_above_hull_meV_per_atom": 0, "magnetic_order": "ferromagnetic"}, "notes_on_the_results": {"notes": ["The conductivity would be 18% higher without four-phonon scattering, and 1% lower in the relaxation-time approximation.", "Our own correction for the longest sound waves, which phono3py's mesh samples poorly, gives 12% of the conductivity.", "Tunnelling isn't calculated again for the mean values without four-phonon scattering, with one isotope of each element and in grains, but is held at 0.10 W/(m K).", "By the fitted force constants, the lowest optical mode at Γ is 35 cm⁻¹, moving the atoms mostly along b, with 54% of its kinetic energy on Se (20% on Se2 and 20% on Se1), 34% on Sb and 12% on Cr; and the lowest mode of the waves that double the cell, at q = (0, 0, 1/2), is 22 cm⁻¹, moving the atoms mostly along b, with 56% of its kinetic energy on Se (20% on Se2 and 19% on Se1), 32% on Sb and 12% on Cr. Under 40 cm⁻¹ the fit can be off by tens of cm⁻¹, and can hide a weak instability.", "A separate calculation of its harmonic spectrum, by frozen waves, found no imaginary mode at its own wavevectors."]}, "run_times": {"this_property": ["Drawing of randomly displaced supercells: 2 s on 4 vCPUs (AMD EPYC).", "r²SCAN+rVV10 single point, 74 runs (spin-polarised): from 39 s (60 atoms, 2×2×2 k-mesh) to 3.0 min (100 atoms, 5 k-points) on 16 vCPUs (AMD EPYC), summing to 1.8 h.", "PBEsol+U single point (20 atoms, 20 k-points, spin-polarised): 23 s on 4 vCPUs (AMD EPYC).", "PBEsol+U single point (20 atoms, 96 k-points, spin-polarised): 21 s on 16 vCPUs (AMD EPYC).", "PBEsol+U relaxation, 2 runs (20 atoms, spin-polarised): 21 s (84 k-points, 2 steps) and 43 s (48 k-points, 9 steps) on 16 vCPUs (AMD EPYC).", "PBEsol+U single point with band energies, 2 runs (20 atoms, 84 k-points, spin-polarised): 24 s (bands at 22 k-points) and 49 s (bands at 75 k-points) on 16 vCPUs (AMD EPYC).", "PBEsol+U DFPT permittivity and Born charges with their ground state (20 atoms, 84 k-points, spin-polarised): 46 min on 32 vCPUs (Intel Xeon).", "phono3py and FourPhonon, phonon Boltzmann transport with three-phonon scattering and randomly sampled four-phonon processes, after a fit of force constants to given forces (20 atoms, 375 three-phonon q-points): 3.6 min on 16 vCPUs (Intel Xeon).", "Together these used 56 vCPU-hours."]}}